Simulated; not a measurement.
{"series": "Ions by the loss of CO from RuClₙ(CO), in the gas", "what_changes": "the number of Cl ligands, n", "about": "These values are gathered from the members' own records, and the series may have further members that aren't given here. A pair of members is compared in the methods that have both. The methods disagree on it if two put it in opposite orders, each by more than any stated margin, and it's otherwise too close to tell if one is within that margin. Signs are counted likewise. A percentage is null where the mean size is within the margin. Agreement between methods doesn't show that they're right.", "quantities": [{"quantity": "the threshold at 0 K of dissociative ionisation, in eV", "methods_and_checks": ["A threshold is the least energy that an electron has to bring for the parts at rest, with no barrier or resonance calculated, and a negative one means that the step gives out energy. Single points in PySCF, in a triple-zeta basis with diffuse functions (quadruple zeta for CCSD(T)), on ωB97X-D3(BJ) structures, with a shared spin–orbit shift and, unless the value is vertical, zero-point energy. A member may never have been made. Each ion has the lowest form that any start reached. Other isomers weren't searched for, and may lie lower. The check that follows covers only the members that are marked as within it. On 16 measured thresholds of dissociative ionisation (of halomethanes, three hydrides and three carbonyls), ωB97M-V is off by a mean of 0.25 eV (2.1%), which passes the limit of 3% that was set beforehand, as do its trends."], "members": [{"member": "e⁻ + Ru(CO) → Ru⁺ + CO + 2 e⁻", "note": "CCSD(T) is unsure, since its triples move it by 0.65 eV for this value. One determinant may give only part of the spin–orbit lowering of the free Ru⁺, so thresholds that produce it may be too high.", "ωB97M-V": 8.79, "PBE0-D3(BJ)": 9.43, "r²SCAN-D4": 9.93, "B2GP-PLYP-D3(BJ)": 9.32, "CCSD(T)": 9.14}, {"member": "e⁻ + RuCl(CO) → RuCl⁺ + CO + 2 e⁻", "note": "The doublet of RuCl(CO) lies too close to its quartet to be sure of its spin.", "ωB97M-V": 9.84, "PBE0-D3(BJ)": 10.17, "r²SCAN-D4": 10.33, "B2GP-PLYP-D3(BJ)": 10.13, "CCSD(T)": 10.04}, {"member": "e⁻ + RuCl2(CO) → RuCl2⁺ + CO + 2 e⁻", "ωB97M-V": 10.91, "PBE0-D3(BJ)": 11.1, "r²SCAN-D4": 11.13, "B2GP-PLYP-D3(BJ)": 11.03, "CCSD(T)": 10.98}], "agreement": {"margin": 0.05, "all methods": {"on_each_member's_sign": {"agree": 3, "disagree": 0}, "on_each_pair's_order": {"agree": 3, "disagree": 0}}, "PBE0-D3(BJ) against ωB97M-V": {"on_each_member's_sign": {"agree": 3, "disagree": 0}, "on_each_pair's_order": {"agree": 3, "disagree": 0}, "mean_difference": 0.387, "mean_absolute_difference_as_percent_of_the_mean_size": 3.9, "mean_absolute_difference_in_changes_between_members_as_percent_of_their_mean_size": 21.2}, "r²SCAN-D4 against ωB97M-V": {"on_each_member's_sign": {"agree": 3, "disagree": 0}, "on_each_pair's_order": {"agree": 3, "disagree": 0}, "mean_difference": 0.617, "mean_absolute_difference_as_percent_of_the_mean_size": 6.3, "mean_absolute_difference_in_changes_between_members_as_percent_of_their_mean_size": 43.4}, "B2GP-PLYP-D3(BJ) against ωB97M-V": {"on_each_member's_sign": {"agree": 3, "disagree": 0}, "on_each_pair's_order": {"agree": 3, "disagree": 0}, "mean_difference": 0.313, "mean_absolute_difference_as_percent_of_the_mean_size": 3.2, "mean_absolute_difference_in_changes_between_members_as_percent_of_their_mean_size": 19.3}, "CCSD(T) against ωB97M-V": {"on_each_member's_sign": {"agree": 3, "disagree": 0}, "on_each_pair's_order": {"agree": 3, "disagree": 0}, "mean_difference": 0.207, "mean_absolute_difference_as_percent_of_the_mean_size": 2.1, "mean_absolute_difference_in_changes_between_members_as_percent_of_their_mean_size": 13.2}}}, {"quantity": "the threshold at 0 K of dissociative attachment, with the electron on what remains, in eV", "methods_and_checks": ["A threshold is the least energy that an electron has to bring for the parts at rest, with no barrier or resonance calculated, and a negative one means that the step gives out energy. Single points in PySCF, in a triple-zeta basis with diffuse functions (quadruple zeta for CCSD(T)), on ωB97X-D3(BJ) structures, with a shared spin–orbit shift and, unless the value is vertical, zero-point energy. A member may never have been made. Each ion has the lowest form that any start reached. Other isomers weren't searched for, and may lie lower. Thresholds of attachment aren't checked against measurements."], "members": [{"member": "e⁻ + Ru(CO) → Ru⁻ + CO", "note": "One determinant may give only part of the spin–orbit lowering of the free Ru⁻, so thresholds that produce it may be too high.", "ωB97M-V": 0.96, "PBE0-D3(BJ)": 1.34, "r²SCAN-D4": 1.58, "B2GP-PLYP-D3(BJ)": 1.31, "CCSD(T)": 0.89}, {"member": "e⁻ + RuCl(CO) → RuCl⁻ + CO", "note": "The doublet of RuCl(CO) lies too close to its quartet to be sure of its spin.", "ωB97M-V": 0.3, "PBE0-D3(BJ)": 0.69, "r²SCAN-D4": 0.76, "B2GP-PLYP-D3(BJ)": 0.56, "CCSD(T)": 0.35}, {"member": "e⁻ + RuCl2(CO) → RuCl2⁻ + CO", "ωB97M-V": -1.61, "PBE0-D3(BJ)": -1.02, "r²SCAN-D4": -0.77, "B2GP-PLYP-D3(BJ)": -1.29, "CCSD(T)": -1.46}], "agreement": {"margin": 0.05, "all methods": {"on_each_member's_sign": {"agree": 3, "disagree": 0}, "on_each_pair's_order": {"agree": 3, "disagree": 0}}, "PBE0-D3(BJ) against ωB97M-V": {"on_each_member's_sign": {"agree": 3, "disagree": 0}, "on_each_pair's_order": {"agree": 3, "disagree": 0}, "mean_difference": 0.453, "mean_absolute_difference_as_percent_of_the_mean_size": 47.4, "mean_absolute_difference_in_changes_between_members_as_percent_of_their_mean_size": 8.2}, "r²SCAN-D4 against ωB97M-V": {"on_each_member's_sign": {"agree": 3, "disagree": 0}, "on_each_pair's_order": {"agree": 3, "disagree": 0}, "mean_difference": 0.64, "mean_absolute_difference_as_percent_of_the_mean_size": 66.9, "mean_absolute_difference_in_changes_between_members_as_percent_of_their_mean_size": 14.8}, "B2GP-PLYP-D3(BJ) against ωB97M-V": {"on_each_member's_sign": {"agree": 3, "disagree": 0}, "on_each_pair's_order": {"agree": 3, "disagree": 0}, "mean_difference": 0.31, "mean_absolute_difference_as_percent_of_the_mean_size": 32.4, "mean_absolute_difference_in_changes_between_members_as_percent_of_their_mean_size": 3.5}, "CCSD(T) against ωB97M-V": {"on_each_member's_sign": {"agree": 3, "disagree": 0}, "on_each_pair's_order": {"agree": 3, "disagree": 0}, "mean_difference": 0.0433, "mean_absolute_difference_as_percent_of_the_mean_size": 9.4, "mean_absolute_difference_in_changes_between_members_as_percent_of_their_mean_size": 8.6}}}]}